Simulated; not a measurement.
{"formula": "KHg2Np3Cl12", "space_group": "C2/m", "property": "Bader charges", "method": {"name": "r²SCAN+U (U = 1 eV on Np), with Bader's analysis of the density", "program": "our DFT code", "known_error": "In our tests on over 100 crystals, our DFT code's and VASP's mean charges of an element differed by 0.01 e in the median, and by about 0.3 e at most, in perchlorates, where our DFT code's match a calculation with all the electrons."}, "notes": ["Sites are numbered by element in the order of the structure's list, and are given only where an element's atoms differ by 0.05 e or more.", "A Bader charge is not an oxidation state: in a salt it's usually smaller, and in an alloy it also counts how the atoms share the space.", "Our own script averages the atoms' charges, and gives any maximum of the density on a bond between two like atoms of a non-metal or metalloid to those atoms.", "The values leave out spin–orbit coupling.", "The remaining notes are on the crystal's structure and ground state.", "The ground state's moments on neptunium are the spins alone, without the orbital moments that spin–orbit coupling brings. The real moments on neptunium, and their order, may be quite different, or they may vanish.", "The ground state's two gaps alone don't show whether spin–orbit coupling has inverted the bands.", "With spin–orbit coupling a gap in r²SCAN+U is usually too narrow, unless the bands are inverted, so it needn't be nearer the real one than the gap without.", "r²SCAN+U can choose the wrong magnetic order, or give one to a crystal that really has none.", "With a U, an order of the f orbitals can distort a crystal far more than it really does."], "caution": "The crystal's structure or ground state is in some doubt; see the notes after the results.", "values": {"mean_charges_e": {"K": 0.89, "Hg": 0.02, "Np": 2.29, "Cl": -0.65}, "charges_of_unlike_sites_e": {"Np1": 2.16, "Np2": 2.36, "Cl1": -0.72, "Cl2": -0.65, "Cl3": -0.67, "Cl4": -0.6}, "mean_basin_volumes_Å3": {"K": 22.1, "Hg": 47.4, "Np": 19.5, "Cl": 34.7}}, "structure": {"cell": {"a": 17.929, "b": 10.167, "c": 10.844, "beta": 122.32}, "sites": [["K", "2a", 0, 0, 0], ["Hg", "4i", 0.4434, 0, 0.3189], ["Np", "2c", 0, 0, 0.5], ["Np", "4f", 0.25, 0.25, 0.5], ["Cl", "4i", 0.0544, 0, 0.778], ["Cl", "4i", 0.312, 0, 0.5599], ["Cl", "8j", 0.1244, 0.1948, 0.5514], ["Cl", "8j", 0.1478, 0.1963, 0.2323]], "relaxed_in": "r²SCAN+U (U = 1 eV on Np)", "starting_structure": "a calculated one from the Alexandria database"}, "ground_state": {"method": "r²SCAN+U", "program": "our DFT code", "energy_above_hull_meV_per_atom": 199, "magnetic_order": "ferromagnetic", "kind_of_order_is_decided_in_this_method": false}, "notes_on_the_results": {"notes": ["The basins leave out 29% of the cell, where the density is under 0.001 electrons per bohr³.", "The remaining notes are on the crystal's structure and ground state.", "The crystal's relaxation began in space group R-3m with 18 atoms in the primitive cell, and didn't keep that symmetry.", "The magnetic order is undecided, since the lowest states are too close to rank with confidence."]}, "run_times": {"this_property": ["Our DFT code, r²SCAN+U single point with Bader charges (18 atoms, 60 k-points, spin-polarised): 2.0 min on 16 vCPUs (Intel Xeon)."]}}